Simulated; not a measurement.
{"formula": "SrRh2SnAs", "space_group": "P4/nmm", "property": "plasma frequency and Fermi velocity", "method": {"name": "r²SCAN", "program": "The DFT code and BoltzTraP2 26.3.1", "known_error": "In our tests on 28 metals, its plasma frequencies missed the measured ones by 13% in the median and were mostly too high, most of all in the magnets Fe and FeSn, at 1.7 and 2.6 times the measured."}, "notes": ["BoltzTraP2 interpolated the bands from 252 irreducible k-points. The sums over the Fermi surface are at 300 K, without spin–orbit coupling. The plasma frequency is Drude's, unscreened. All electrons are taken to have one mean free path λ, which isn't calculated. Correlations that make electrons heavier are left out."], "structure": {"origin_choice": 2, "cell": {"a": 4.32, "c": 10.751}, "sites": [["Sr", "2c", 0.25, 0.25, 0.2376], ["Rh", "2a", 0.75, 0.25, 0], ["Rh", "2c", 0.25, 0.25, 0.6487], ["Sn", "2b", 0.75, 0.25, 0.5], ["As", "2c", 0.25, 0.25, 0.877]], "relaxed_in": "r²SCAN", "starting_structure": "a calculated one from the Open Quantum Materials Database"}, "values": {"plasma_frequency_eV": 3.68, "rms_fermi_velocity_1e5_m_per_s": 4.04, "resistivity_times_mean_free_path_1e-16_ohm_m2": 15.6, "lowest_plasma_frequency_eV": 2.78, "highest_plasma_frequency_eV": 4.05, "resistivity_times_mean_free_path_along_best_axis_1e-16_ohm_m2": 13.0, "resistivity_times_mean_free_path_along_worst_axis_1e-16_ohm_m2": 26.0}, "ground_state": {"method": "r²SCAN", "program": "dft", "energy_above_hull_meV_per_atom": 23, "magnetic_order": "none"}, "notes_on_the_results": {"notes": ["The plasma frequency is 4.05 eV in the ab plane and 2.78 along c, with a root mean square of 3.68. On their own k-mesh, these sums have 0.64 states per eV and atom at the Fermi level.", "The resistivity times λ is 13.0 × 10⁻¹⁶ Ω m² in the ab plane and 26.0 along c, with a harmonic mean of 15.6."]}, "run_times": {"this_property": ["r²SCAN single point with band energies (10 atoms, 256 k-points, bands at 50 k-points): 23 s on 4 vCPUs (AMD EPYC).", "r²SCAN single point with band energies, 4 runs (10 atoms, 256 k-points): from 7 s (bands at 105 k-points) to 17 s (bands at 320 k-points) on 16 vCPUs (AMD EPYC), summing to 48 s.", "BoltzTraP2, band interpolation and Boltzmann transport, 3 runs (10 atoms, 9 bands): from 4 s (50 irreducible k-points) to 6 s (105 irreducible k-points) on 4 vCPUs (Intel Xeon), summing to 15 s.", "Together these used 15 vCPU-minutes."]}}